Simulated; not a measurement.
{"formula": "BaSr3Pt2", "space_group": "C2/m", "property": "orbital make-up of the electronic states", "method": {"name": "r²SCAN+rVV10, with Löwdin's projections of the states", "program": "our DFT code", "known_error": "In our tests on 61 crystals, our DFT code and VASP agreed within 0.05 eV on a centre and 1 point on a share nine times in ten, but another choice of orbitals often changes a share by 10 to 60% of itself, and typically moves a centre by 0.1 eV, or by 0.3 for an early metal's d and 0.7 for a metal's p."}, "notes": ["Our DFT code projects the states on free atoms' orbitals, made orthogonal by Löwdin's method, and our own script averages over energy, so counts and shares are approximate.", "A shell's centre is the mean energy of the middle 80% of its filled states, over all its element's atoms, and its marks are the means around their 10% and 90% points. Its count includes its share of the bonds, so a formally empty shell has one too.", "Energies are from the Fermi level, and states are counted down to −12 eV, or −17 for Ba 5p. A shell may have gaps between its marks, so its centre is a mean and needn't be a level. Weight in a distant band can pull a mark far out, and the centre too.", "Densities of states are of both spins, and are converged to about 5%, except beside narrow peaks and in dips. Those at the Fermi level are averaged over about 0.1 eV, so beside a steep edge they take in its tail.", "The rest of the states lies in shells that aren't named, such as most elements' outer s, or in no orbital, as between the atoms. Most metals' empty p shells aren't projected on, so their neighbours' counts and shares take in part of that weight.", "The empty d shells of Ba and Sr are projected on for the shares, and not for the counts.", "The d shells of Ba and Sr are wide enough to take in part of the neighbours' states, so their weight at the Fermi level can be too high.", "These states are calculated without spin–orbit coupling, which would split Ba 5p and Pt 5d."], "values": {"filled_shells": {"Ba 5p": {"electrons_per_atom": 6.0, "centre_eV": -13.96, "lower_mark_eV": -14.1, "upper_mark_eV": -13.8}, "Pt 5d": {"electrons_per_atom": 9.6, "centre_eV": -2.86, "lower_mark_eV": -3.2, "upper_mark_eV": -2.6}}, "states_at_the_fermi_level_per_eV_per_atom": 0.4, "mean_states_per_eV_per_atom_in_ranges_from_the_fermi_level": {"−1.5 to 0 eV": 0.41, "−0.3 to 0 eV": 0.37, "0 to 0.3 eV": 0.46, "0 to 1.5 eV": 0.83}, "shares_at_the_fermi_level_percent": {"Sr 4d": 40, "Ba 5d": 20, "Pt 5d": 4, "the rest": 36}, "states_at_the_fermi_level_per_eV_per_atom_of_its_element": {"Ba 5d": 0.48, "Sr 4d": 0.32, "Pt 5d": 0.046}}, "structure": {"cell": {"a": 18.937, "b": 4.425, "c": 14.166, "beta": 127.21}, "sites": [["Ba", "4i", 0.0633, 0, 0.195], ["Sr", "4i", 0.1887, 0, 0.5554], ["Sr", "4i", 0.307, 0, 0.9452], ["Sr", "4i", 0.4385, 0, 0.3048], ["Pt", "4i", 0.1237, 0, 0.8745], ["Pt", "4i", 0.3739, 0, 0.6206]], "relaxed_in": "r²SCAN+rVV10", "starting_structure": "a calculated one from the Alexandria database"}, "ground_state": {"method": "r²SCAN+rVV10", "program": "our DFT code", "energy_above_hull_meV_per_atom": 44, "magnetic_order": "none"}, "notes_on_the_results": {"notes": ["Within 1.5 eV of the Fermi level the density of states, per eV and atom and averaged over about 0.1 eV, is highest (1.26) at +1.35 eV. Within 1.5 eV of the Fermi level it is lowest (0.13) at the lower end of that range."]}, "run_times": {"this_property": ["Our DFT code, r²SCAN+rVV10 single point with density of states, 2 runs (12 atoms, 9×9×9 k-mesh, 16×16×16 k-mesh for the density of states): 6.2 to 6.8 min each on 16 vCPUs (AMD EPYC).", "Of these, the runs added for the analysis of the shells (methods run: r²SCAN+rVV10) used 99 vCPU-minutes.", "Of these, the runs added for the analysis of the Fermi level (methods run: r²SCAN+rVV10) used 1.8 vCPU-hours.", "A calculation may also rest on runs that weren't added for it."]}}